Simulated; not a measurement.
{"formula": "Mg4Au2Zn", "space_group": "R-3m", "property": "optical response and colour of a metal", "method": {"name": "r²SCAN", "program": "dft", "known_error": "In our tests on 21 metals, its reflectance near 633 nm missed the measured one by 4 percentage points in the median, but by 19 to 28 in copper, TiN and AuAl₂, and in an earlier test by 38 in VN."}, "notes": ["The spectrum is that of independent particles, without local fields or spin–orbit coupling. The free electrons' damping isn't calculated, but taken as 0.1 eV. The transitions between bands are smeared by 0.1 eV, and their lifetimes, which would smooth peaks and dips, are left out.", "A reflectance is a flat surface's at normal incidence, and the colour is that of its mirror reflection in daylight. They and ε are means over polarisations. The film is free-standing and has that mean ε, and the sunlight is AM1.5G. The sphere is far smaller than the wavelength, and a value for a range is a mean over photon energy. The dip is the lowest clear local minimum from 390 to 750 nm, and its place is only rough.", "r²SCAN puts the filled d bands of Au too high, so any transitions from them begin too low, in a true metal by some tenths of an eV.", "The lowest plasmon is taken as the first energy at which ε₁ rises through zero with an ε₂ under 2, or under 5 if that zero is sharp. The strongest peak of energy loss can lie far higher. Over 8 eV ε₁ often grazes zero, so the plasmon can be many eV wide, and another zero could have counted. Its energy hasn't been tested against measurement."], "structure": {"cell": {"a": 4.569, "c": 22.049}, "sites": [["Mg", "6c", 0, 0, 0.1286], ["Mg", "6c", 0, 0, 0.3805], ["Au", "6c", 0, 0, 0.253], ["Zn", "3a", 0, 0, 0]], "relaxed_in": "r²SCAN", "starting_structure": "a calculated one from the Alexandria database"}, "values": {"unscreened_plasma_energy_of_free_electrons_eV": 6.46, "least_unscreened_plasma_energy_over_polarisations_eV": 5.89, "polarisation_of_plasmon_and_onset": "across c", "lowest_plasmon_eV": 9.25, "interband_onset_eV": null, "reflectance_percent": {"450 nm": 81, "550 nm": 78, "633 nm": 70, "650 nm": 70}, "permittivity_at_633_nm": {"ε1": -15, "ε2": 21}, "dip_in_reflectance": {"wavelength_nm": 620, "reflectance_percent": 70}, "interband_ε2": {"0.5 eV": 76, "0.75 eV": 63, "1 eV": 43, "1.25 eV": 30, "1.5 eV": 24, "2 eV": 21, "3 eV": 4.6, "5 eV": 3.3}, "plasmonic_quality_−ε1/ε2_at_633_nm": 0.7, "colour_CIELAB": {"L*": 90, "a*": -4, "b*": -4, "C*": 6}, "sunlight_absorbed_by_an_opaque_piece_percent": 22, "daylight_through_a_10_nm_film_percent": 18, "width_of_hyperbolic_range_eV": 0.0, "absorption_of_a_small_sphere_in_water_um2_per_um3": {"400 to 700 nm": 11, "700 to 1350 nm": 3.2}, "mean_interband_ε2_from_800_to_2500_nm": 46}, "ground_state": {"method": "r²SCAN", "program": "dft", "energy_above_hull_meV_per_atom": 25, "magnetic_order": "none"}, "notes_on_the_results": {"notes": ["The free electrons' plasma energy is 6.46 eV (6.7 across c and 5.9 along c). The plasmon is given for light polarised across c, where the crystal conducts best. With the transitions between bands, the lowest plasmon lies at 9.25 eV, where that polarisation's ε₁ rises through zero and ε₂, with the free electrons' part, is 1.1.", "Up to 8 eV, the mean ε₂ of the transitions between bands has a local peak of 3.9 at 4.4 eV. For light polarised across c, the ε₂ of the transitions between bands is already over 1 at 0.3 eV, the lowest energy that is looked at, so no onset is given. A clear window, in which it stays under 1 just above the plasmon, is looked for only where the plasmon lies under 5 eV.", "At 633 nm, by axis, ε is −11 + 22i across c and −23 + 20i along c. Depending on the polarisation, it reflects 66% across c and 78% along c, a contrast of 13 points by the unrounded values.", "Between 0.5 and 5 eV, a small sphere of it in water absorbs with its most prominent peak at 3.91 eV, where its cross-section for each volume is 147 μm² per μm³ and ε is −4.0 + 2.8i for the polarisation that absorbs most. The sphere's plasmon needs ε₁ near −3.5 and a small ε₂."]}, "run_times": {"this_property": ["r²SCAN single point with independent-particle optics (7 atoms, 500 k-points, 85 bands, k·p interpolation between the k-points): 44 s on 4 vCPUs (AMD EPYC)."]}}